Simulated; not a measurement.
{"formula": "Cu2SiS3", "space_group": "Cmc2_1", "property": "point defect", "of": {"defect": "interstitial S"}, "method": {"name": "r²SCAN supercell at one k-point, searched from several starting structures in PBEsol, corrected for its size, and set against HSE06's band edges, with the energies of the states that are stable or nearly so from a larger supercell of 144 atoms", "program": "VASP 6.6.1, with our DFT code for the band edges and the permittivity, and pydefect 0.10.1 for the correction", "known_error": "This sort of defect wasn't checked systematically, but donors' levels deeper than 0.1 eV were 0.4 eV from measured ones on average, and anion vacancies' 0.6 eV; formation energies were 0.5 eV off for Schottky and Frenkel pairs, nearly all in halides, and a like calculation of neutral oxygen vacancies was 0.8 eV off; those tests had no larger supercell."}, "notes": ["Charges from 0 to −2 were calculated, in a supercell of 72 atoms whose images lie 10.9 Å apart. There, at one mean-value k-point, away from Γ, VASP relaxed 25 defect structures with PBEsol, and then, with r²SCAN, the best at each charge that the defect held. A relaxation stops, often at its first step in the second functional, once it is predicted to gain under 4 meV more in the first or 8 meV in the second, and that gain is counted. One that runs out of steps may have up to 50 meV left. The size correction (after Kumagai and Oba) uses a static permittivity of 9.0 to 10.6 by axis.", "Each charge's spin was chosen in PBEsol, at a k-point that splits degenerate levels, so a higher one may be the true one. Only its likeliest places were calculated, so a lower one may have been missed. Only the nearest neighbours are listed, so longer bonds may be left out.", "The remaining notes are on the crystal's structure and ground state.", "r²SCAN puts Cu's and Ag's filled d levels too high, so such a compound's gap is typically 0.6 to 1.1 eV too narrow, and can close."], "caution": "Some of these results are doubtful; see the notes after them.", "values": {"host_band_gap_eV": 2.39, "stable_charges": [0, -2], "further_charges_may_be_stable": true, "transition_levels": [{"charges": "0/-2", "above_valence_band_eV": 1.69, "below_conduction_band_eV": 0.7}], "formation_energy_with_fermi_level_at_valence_band_top_eV": {"0": 2.97, "-1": 4.94, "-2": 6.35}, "formation_energy_with_fermi_level_in_mid_gap_eV": 2.97, "growth_for_these_energies": {"favours_the_defect": "most", "chemical_potentials_from_elements_at_0_K_eV": {"S": -1.0}, "in_equilibrium_with": ["the phases into which the crystal would decompose, in its place", "solid SiS₂ from the Materials Project", "solid Cu₅Si₂S₇ (structure by analogy)"]}, "capture_of_a_carrier": {"charge_before": -2, "captures": "hole", "zero_phonon_line_eV": 1.41, "relaxation_energy_eV": 0.18, "mean_phonon_energy_meV": 33, "huang_rhys_factor": 5.5, "classical_barrier_to_nonradiative_capture_eV": 2.04, "emission_peak_if_radiative_eV": 1.22, "emission_width_at_300_K_eV": 0.24}}, "structure": {"cell": {"a": 10.912, "b": 6.351, "c": 6.043}, "sites": [["Cu", "8b", 0.1614, 0.1638, 0], ["Si", "4a", 0, 0.3309, 0.471], ["S", "4a", 0, 0.3448, 0.8429], ["S", "8b", 0.1616, 0.177, 0.375]], "relaxed_in": "r²SCAN", "starting_structure": "a calculated one from the Materials Project"}, "ground_state": {"method": "r²SCAN", "program": "our DFT code", "energy_above_hull_meV_per_atom": 8, "magnetic_order": "none"}, "notes_on_the_results": {"notes": ["Aligned by the mean electrostatic potential, HSE06's valence-band top lies 0.74 eV below r²SCAN's, and its conduction-band bottom 0.09 eV above r²SCAN's, whose gap is 1.55 eV with the supercell's settings. Unless it is said below, a deep level stays put while those edges move, so its depth changes by that edge's shift.", "With r²SCAN, VASP also relaxed the states that are stable or nearly so in a larger supercell, of 144 atoms whose images lie 14.0 Å apart, and corrected them likewise. That changed their energies by −0.02 eV at 0, +0.11 eV at −1 and +0.02 eV at −2. The results include those changes, while the structures, the relaxation that follows a capture and any other state's energy are the first cell's. Counting from the valence-band top, the first cell alone gave (0/−2) at 1.67 eV.", "The level (0/−2) takes more than one electron at once (negative U), and there the charge −1 lies 0.28 eV higher.", "At a charge of −2, it has 2 Si at 2.11 to 2.15 Å and 1 Cu at 2.23 Å, and one Cu atom has moved 0.7 Å off its site. At a charge of 0, it has 1 S at 2.00 Å, 1 Si at 2.09 Å and 1 Cu at 2.42 Å, and one S atom has moved 0.9 Å away from it.", "These energies put the crystal 8 meV per atom above its competing phases of other formulas, which is within the functional's error, so it is taken as level with them, which narrows the chemical potentials' range or fixes them. From its element at 0 K, whatever else that would form, it costs 1.00 eV less.", "At a charge of −2 the defect can capture a hole from the valence-band top, which frees 1.41 eV. The atoms then move, by 3.0 amu^½ Å in mass-weighted distance, and give 0.18 eV to phonons, so the emission peaks at 1.22 eV. Of that relaxation, 0.03 eV is the correction for the cell's size, mostly for the ions' polarisation beyond it. The motion and its forces are only those within the cell. By the forces that set off that motion, the phonons' mean energy is 33 meV, and so the Huang–Rhys factor is 5.5. That makes the band 0.18 eV wide at half its height in the cold, and 0.24 eV at 300 K. The two states' parabolas cross 2.0 eV up, which is the classical barrier to capture without light. Any error in HSE06's gap passes into these energies. This capture is at the level (−1/−2), 1.41 eV above the valence-band top and 0.99 eV below the conduction-band bottom. That isn't among the levels above, since the state at a charge of −1 misses being stable by 0.28 eV where it comes nearest. In that state, with one unpaired electron and 48% of the atoms' spin on one Cu and two S, it has 2 Si at 2.12 to 2.20 Å and 1 Cu at 2.21 Å. Stiff modes rule the phonons' mean energy, so the Huang–Rhys factor is a lower bound. In our tests in GaN, this method's emission peaks were 0.15 to 0.9 eV too low.", "No run was made at a positive charge, since the search stops where PBEsol shows no level of the defect's own for more holes, so such a state isn't ruled out.", "Another form of this crystal is 2 meV per atom lower, so this one may be unstable to a distortion that this supercell can't hold."]}, "run_times": {"this_property": ["Our DFT code, r²SCAN single point (12 atoms, 48 k-points): 7 s on 4 vCPUs (AMD EPYC).", "Our DFT code, HSE06 single point with band energies (12 atoms, 60 k-points, bands at 7 k-points): 1.8 min on 16 vCPUs (AMD EPYC).", "Our DFT code, r²SCAN single point with band energies (12 atoms, 90 k-points, bands at 4 k-points): 15 s on 4 vCPUs (AMD EPYC).", "Our DFT code, r²SCAN DFPT Γ-point phonons, permittivity and Born charges with their ground state (12 atoms, 72 k-points, further k-points of its own for the field's response): 42 s on 16 vCPUs (AMD EPYC).", "pydefect, finite-size charge corrections, 25 runs: 2 to 5 s each on 4 vCPUs, summing to 66 s.", "Its runs, timed or not, include those on the perfect crystal, and any on an element, but not those behind its hull of competing phases."]}}